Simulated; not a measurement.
{"formula": "RbGeI3", "space_group": "Pm-3m", "property": "relaxed structure and formation energy", "method": {"name": "r²SCAN+rVV10", "program": "our DFT code", "known_error": "On compounds with a large volume per atom in our tests, it missed measured formation enthalpies by 0.06 eV per atom and volumes by 1.7% on average. Its competing phases and elements may have used any of our builds. Put on one zero, their energies agreed within 0.13 meV per atom in nine of ten, but about one magnetic run in fifty ended in another state."}, "notes": ["A learned potential took the relaxation's first steps, and DFT finished it. No distortion of lower symmetry was looked for, except any that an order of spins or orbitals brings, so the crystal may be unstable against one.", "The values with spin–orbit coupling rest on a further run, with no atom moved. All the others leave it out. In our tests on six compounds, our DFT code and VASP differed by 0.01 eV per atom on average in the coupling's effect on the formation energy.", "The hull is built from a list of measured and predicted phases of these elements, in the same method. Most of those were relaxed by a learned potential and then loosely by DFT, which in a few left the potential's cell as it was.", "The formation energy is relative to bcc Rb, diamond Ge and solid I₂.", "A real form can lie above another if it is made at high pressure or temperature. DFT can also misrank two forms, as r²SCAN puts rutile above anatase, and hcp Co above bcc.", "Its two gaps alone don't show whether spin–orbit coupling has inverted the bands.", "With spin–orbit coupling a gap in r²SCAN+rVV10 is usually too narrow, unless the bands are inverted, so it needn't be nearer the real one than the gap without."], "caution": "Some of these results are doubtful; see the notes after them.", "values": {"formation_energy_eV_per_atom": -0.85, "energy_above_hull_meV_per_atom": 41, "cohesive_energy_eV_per_atom": 2.7, "band_gap_eV": 0.38, "gap_is_direct": true, "least_direct_gap_eV": 0.38, "density_g_per_cm3": 4.47, "volume_Å3_per_atom": 39.99, "magnetic_order": "none", "formation_energy_with_spin_orbit_eV_per_atom": -0.836, "band_gap_with_spin_orbit_eV": 0.17, "least_direct_gap_with_spin_orbit_eV": 0.17, "dimensions_of_bonding": 3, "is_polar": false, "nearest_neighbours_Å": {"Ge–I": 2.92, "Rb–I": 4.13}, "neighbours": {"Rb": "12 I at 4.13 Å [RbI₁₂ cuboctahedron]", "Ge": "6 I at 2.92 Å [GeI₆ octahedron]", "I": "2 Ge at 2.92 Å (180° apart) and 4 Rb at 4.13 Å"}, "lowest_mixture_of_other_formulas": [{"formula": "Rb4GeI6", "space_group": "R-3c", "share_of_atoms": 0.55, "formation_energy_eV_per_atom": -1.338, "structure_is_from": "Alexandria"}, {"formula": "GeI2", "space_group": "R-3m", "share_of_atoms": 0.45, "formation_energy_eV_per_atom": -0.307, "structure_is_from": "the Materials Project"}], "energy_above_that_mixture_meV_per_atom": 25}, "measured": ["Measured: volume 43.07 Å³/atom (diffraction)."], "structure": {"cell": {"a": 5.848}, "sites": [["Rb", "1a", 0, 0, 0], ["Ge", "1b", 0.5, 0.5, 0.5], ["I", "3c", 0, 0.5, 0.5]], "relaxed_in": "r²SCAN+rVV10", "before_relaxation": {"source": "a calculated one from the Materials Project", "space_group": "Pm-3m", "cell": {"a": 5.915}, "sites": [["Rb", "1a", 0, 0, 0], ["Ge", "1b", 0.5, 0.5, 0.5], ["I", "3c", 0, 0.5, 0.5]]}}, "notes_on_the_results": {"notes": ["With a gap as narrow as this crystal's, r²SCAN+rVV10 can put the wrong valley lowest, as it does in Ge.", "Through its 6 I, Ge shares corners with 6 Ge (Ge–I–Ge 180°). That count leaves out Rb.", "The crystal lies 41 meV per atom above another structure of this formula, one from the Materials Project in space group P2_12_12_1. That structure has a formation energy of −0.890 eV per atom and 38.2 Å³ per atom, and is listed with 20 atoms in its primitive cell. On its own mesh of k-points, that structure's gap is 2.5 eV in r²SCAN+rVV10. The Materials Project or the COD lists a sample in that space group.", "The relaxed crystal is itself among the listed phases, one from the Materials Project, and the Materials Project or the COD lists a sample in its space group.", "No moments survive from a start with parallel spins.", "The band gap is direct, at R.", "In r²SCAN+rVV10, a gap as narrow as this crystal's is often half the real one, or less."]}, "run_times": {"relaxation_and_ground_state": ["Our DFT code, r²SCAN+rVV10 single point, 2 runs (5 atoms, 54 k-points): 3 s and 6 s (spin-polarised) on 4 vCPUs.", "Our DFT code, r²SCAN+rVV10 relaxation (5 atoms, 5×5×5 k-mesh, 4 steps): 5 s on 4 vCPUs (AMD EPYC 9R45).", "Our DFT code, r²SCAN+rVV10 relaxation (5 atoms, 256 k-points, 4 steps): 4 s on 16 vCPUs (AMD EPYC).", "Our DFT code, r²SCAN+rVV10 single point with band energies, 3 runs (5 atoms, 108 k-points): from 5 s (bands at 51 k-points) to 7 s (bands at 14 k-points) on 4 vCPUs, summing to 18 s.", "Our DFT code, r²SCAN+rVV10+SOC single point with band energies (5 atoms, 54 k-points, bands at 7 k-points): 7 s on 4 vCPUs (Intel Xeon 6975P-C).", "Our DFT code, r²SCAN+rVV10+SOC single point with band energies (5 atoms, 54 k-points, with a search for the band edges over many further k-points): 4 s on 16 vCPUs (AMD EPYC).", "Together these used 4.7 vCPU-minutes."]}}